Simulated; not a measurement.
{"formula": "KSrCuBr4", "space_group": "P2_1/m", "property": "band gap", "method": {"name": "HSE06, without phonons or spin–orbit coupling, but for the values that name the coupling", "program": "dft", "known_error": "In our tests on 80 compounds of Cu or Ag, HSE06 missed the measured gap by 0.35 eV on average, and was usually too narrow."}, "notes": ["Coordinates of k are in the reciprocal axes of the conventional cell.", "The remaining notes are on the crystal's structure and ground state.", "r²SCAN binds monovalent Cu in halides too weakly against divalent Cu and the metal, by 0.3 to 0.5 eV for each Cu atom in our tests against measurement. So it makes the real CuCl, CuBr and CuI unstable, and halides with less Cu too stable."], "values": {"band_gap_eV": 3.96, "gap_type": "indirect", "valence_top_at": "zone-boundary point k = (0.5, 0, 0)", "conduction_bottom_at": "Γ", "least_direct_gap_eV": 4.02, "least_direct_gap_at": "Γ", "band_gap_with_spin_orbit_eV": 3.95}, "structure": {"cell": {"a": 6.877, "b": 7.184, "c": 8.862, "beta": 108.63}, "sites": [["K", "2e", 0.2353, 0.25, 0.0558], ["Sr", "2e", 0.2348, 0.25, 0.559], ["Cu", "2e", 0.7673, 0.25, 0.6844], ["Br", "2e", 0.569, 0.25, 0.4046], ["Br", "2e", 0.5851, 0.25, 0.8742], ["Br", "4f", 0.0145, 0.5077, 0.7325]], "relaxed_in": "r²SCAN+rVV10", "starting_structure": "a calculated one from the Alexandria database"}, "ground_state": {"method": "r²SCAN+rVV10", "program": "dft", "energy_above_hull_meV_per_atom": 29, "band_gap_eV": 2.8, "magnetic_order": "none"}, "notes_on_the_results": {"notes": ["The gap with spin–orbit coupling is HSE06's, less the 0.01 eV that the coupling takes from the gap in r²SCAN on this structure."]}, "run_times": {"this_property": ["HSE06 single point with band energies (14 atoms, 24 k-points, bands at 4 k-points): 19 s on 16 vCPUs (AMD EPYC).", "r²SCAN single point, 2 runs (14 atoms): 15 s (24 k-points) and 19 s (96 k-points) on 4 vCPUs (Intel Xeon).", "r²SCAN single point with band energies (14 atoms, 24 k-points, bands at 76 k-points): 15 s on 16 vCPUs (Intel Xeon).", "r²SCAN single point with band energies (14 atoms, 24 k-points, bands at 21 k-points): 23 s on 4 vCPUs (Intel Xeon).", "r²SCAN+SOC single point with band energies (14 atoms, 24 k-points, with a search for the band edges over many further k-points): 19 s on 16 vCPUs (Intel Xeon).", "Together these used 18 vCPU-minutes.", "Of these, the runs added for a study of the band edges with spin–orbit coupling (methods run: r²SCAN, r²SCAN+SOC) used 13 vCPU-minutes.", "A calculation may also rest on runs that weren't added for it."]}}